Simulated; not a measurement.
{"formula": "KZnF3", "space_group": "Pm-3m", "property": "relaxed structure and ground state", "method": {"name": "vdW-DF3-opt2", "program": "VASP 6.6.1", "in_general": "The crystal is relaxed with density functional theory in VASP, a plane-wave PAW code, using vdW-DF3-opt2, a nonlocal van der Waals functional, with spin. DFT starts from a learned potential's guess (PET-MAD or PET-OMat) where that lies near the starting structure, and from the starting structure too where the guess goes far. A few collinear magnetic orders are tried wherever a moment survives, and the relaxation keeps the starting symmetry unless such an order lowers it. All this is at 0 K, for perfectly ordered crystals, without zero-point energy, spin–orbit coupling or a Hubbard U. VASP gives the energies, forces and stresses, and our own optimiser moves the atoms and the cell, with the stress corrected for the finite cutoff."}, "values": {"volume_Å3_per_atom": 13.46, "density_g_per_cm3": 3.98, "formation_energy_eV_per_atom": -2.7, "band_gap_eV": 3.77, "least_direct_gap_eV": 5.5, "magnetic_order": "none"}, "structure": {"cell": {"a": 4.067}, "sites": [["K", "1a", 0, 0, 0], ["Zn", "1b", 0.5, 0.5, 0.5], ["F", "3c", 0, 0.5, 0.5]], "relaxed_in": "vdW-DF3-opt2", "starting_structure": "a measured one from the Crystallography Open Database", "before_relaxation": {"space_group": "Pm-3m", "cell": {"a": 4.05}, "sites": [["K", "1a", 0, 0, 0], ["Zn", "1b", 0.5, 0.5, 0.5], ["F", "3c", 0, 0.5, 0.5]]}}, "measured": ["Measured at an unlisted temperature: a = 4.050 Å (Wyckoff, The Structure of Crystals, second edition, 1931; COD 5910077). Cells that old were often given in kX units, and so may be 0.2% too short. The relaxed volume is 1.3% larger."], "notes_on_the_results": {"notes": ["Relaxed KZnF₃: space group Pm-3m, 5 atoms in the primitive cell, 13.46 Å³ per atom, 3.98 g/cm³", "Neighbours: K has 12 F at 2.88 Å [KF₁₂ cuboctahedron]. Zn has 6 F at 2.03 Å [ZnF₆ octahedron]. F has 2 Zn at 2.03 Å (180° apart) and 4 K at 2.88 Å. The shortest K–Zn distance is 3.52 Å.", "Formation energy: −2.700 eV per atom, from bcc K (space group Im-3m), hcp Zn (space group P6_3/mmc) and F₂ molecules.", "Magnetism: no moments survive from a start with parallel spins.", "Band gap (vdW-DF3-opt2): 3.77 eV, indirect, from R to Γ. The least direct gap is 5.50 eV, at Γ."]}, "run_times": {"this_calculation": ["VASP, vdW-DF3-opt2 single point, 2 runs (5 atoms): 13 s (5×5×5 k-mesh, spin-polarised, light settings) and 20 s (500 k-points) on 16 vCPUs (AMD EPYC).", "The learned potential PET-OMat, finite-difference Hessian to precondition DFT's relaxation (5 atoms): 12 s on 4 vCPUs (AMD EPYC).", "VASP, vdW-DF3-opt2 relaxation (5 atoms, 5×5×5 k-mesh, 3 steps): 27 s on 16 vCPUs (AMD EPYC).", "VASP, vdW-DF3-opt2 single point with band energies (5 atoms, 128 k-points, bands at 53 k-points): 24 s on 16 vCPUs (AMD EPYC).", "Together these used 23 vCPU-minutes."]}}